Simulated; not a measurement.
{"title": "HCl breaking the last Si–N back bond of (*N)SiF₃, on amorphous Si₃N₄ with 4.3 NH₂ and 4.3 NH per nm² (after 2 HF), at site 2", "sort": "cleavage of the last back bond", "process": "chemical etching, by neutral molecules or atoms in a vacuum, with no ions, light or solvent", "equation": "(*N)SiF₃ + HCl(g) → *NH + SiClF₃(g)", "notation": "A star marks an atom that is bound to the rest of the solid, a dot a dangling bond, and (g) one molecule or atom in the gas.", "surface": "amorphous Si₃N₄ with 4.3 NH₂ and 4.3 NH per nm². On the reacting Si atom, F took the place of NH₂. The surface had already been through (*N)₂(*NH)SiF + HF(g) → (*N)₂SiF₂ + *NH₂. Then came (*N)₂SiF₂ + HF(g) → (*N)SiF₃ + *NH. Each earlier step gave the lowest such product that a search found, whatever its barrier. The values are those of this slab's site 2 alone, and a glass's other sites can differ widely, even with the same formula.", "molecules": ["HCl, hydrogen chloride"], "series": [{"series": "A molecule breaks one of a surface atom's bonds (the proton's relay: none; the surface: amorphous Si₃N₄ with 4.3 NH₂ and 4.3 NH per nm²; the site: 2; the bond: to *N (a back bond); the atom's end groups: F₃; the atom's bonds to the solid: 1; the earlier steps: 2 × HF)", "what_changes": "the etchant", "here": "HCl"}, {"series": "A molecule breaks one of a surface atom's bonds (the etchant: HCl; the proton's relay: none; the atom's end groups: F₃; the atom's bonds to the solid: 1; the earlier steps: 2 × HF; the kind of bond: one to the solid)", "what_changes": "the surface and its site", "here": "amorphous Si₃N₄ with 4.3 NH₂ and 4.3 NH per nm²; site 2; (*N)SiF₃; bond to *N (a back bond)"}, {"series": "A molecule breaks one of a surface atom's bonds (the etchant: HCl; the proton's relay: none; the surface: amorphous Si₃N₄ with 4.3 NH₂ and 4.3 NH per nm²; the site: 2; the atom's end groups at first: F; the kind of bond: one to the solid; the earlier steps' gas: HF)", "what_changes": "the number of earlier steps on that atom, and where an atom has unlike bonds the one that breaks", "here": "2, (*N)SiF₃, bond to *N (a back bond)"}], "method": {"slab": "The slab was cut from a glass that learned NEP potentials quenched from the melt, and that r²SCAN+rVV10 relaxed to zero stress. Its lower part is held, and the cut bonds there are capped with H. The learned PET-MAD-S 1.6 annealed both the glass and the slab's top, and r²SCAN+rVV10 then chose among several forms. For this record DFT relaxed all but the 39 held atoms of the slab's 107 (Si₃₁N₄₅H₂₈F₃), in a periodic cell of 10.73 by 10.87 Å at 87° (1.16 nm²) that is 25 Å high. The cell's sides and the held atoms' places were set beforehand, with our DFT code, another plane-wave PAW code.", "dft": "Plane-wave PAW DFT in VASP 6.6.1, with a cutoff of 500 eV, the Γ point alone, Gaussian smearing of 0.01 eV and a dipole correction. Each gas is one molecule in a box, at the same cutoff. The PAW datasets are VASP's Cl_h, F_GW_new, H_GW, N_GW_new and Si, whose projectors are applied in real space on slabs. Structures were converged on r²SCAN+rVV10's own forces, to 0.03 eV/Å unless a doubt says otherwise, by our optimiser, in which a learned potential only chooses the next point. Each energy is then a single point from a fresh start, with its total moment held at a whole number. Where a closed shell on a slab had orbitals that polarise easily, or a narrow gap, a start with opposed moments was tried too, and a triplet if that won, if the gap was narrow or, in r²SCAN+rVV10, if one atom had filled and empty levels close together. A molecule with a small gap was tried at other total moments. Other methods began from r²SCAN+rVV10's moments, and on a slab kept an open shell's total. The lowest state is given, and that search can miss a lower one. The values in HSE06-D3(BJ), rev-vdW-DF2 and RPBE are such single points on r²SCAN+rVV10's structures, and not those methods' own minima or saddles. RPBE has no dispersion term, so can put a state that dispersion binds, as it does a large adsorbed molecule, far too high. Short launches in RPBE start each run, seed its spins, and print the charges of r²SCAN+rVV10's orbitals, which they then hold still. Their energies and forces, of which VASP can warn, aren't used. HSE06's exact exchange is on VASP's coarser grid (PRECFOCK = Fast), which by an estimate puts about 1% of such cases off by 0.02 to 0.05 eV, or over 10% of a small value.", "search": "Paths were searched with the potential PET-MAD (PET-MAD-S 1.6, learned from r²SCAN without spin), with D3(BJ) added. From 1 choice of reacting atoms it relaxed 152 poses with the bonds half made, tried to climb from 2 of them to saddles, and drove the bonds from 42 other starts, and found 2 paths, repeats included. One of the lowest paths was then tried in DFT. Each saddle has a negative curvature in DFT, and was followed down on both sides. A lower path, or another reaction altogether, may exist. Any barrier between the gas and the path's start wasn't searched for in DFT. Beside those counts, a second search from 22 new starts, with another learned potential, offered DFT no further path. The lowest product was also sought by a second search, from new starts. Adsorbed forms were then sought again, by 113 relaxations on PET-MAD, this time also keeping those in which a proton passes to a base. Some began on the nearby NH₂ groups, which was only tried for hydrogen halides. DFT relaxed 3 of the new forms, which gave the adsorbed complex.", "zero_point_terms": "They are harmonic, from the vibrations of 9 atoms at and around the reacting bonds, with all the others held. DFT's are from central differences of 0.03 Å, which soften the turning of an X–H, so that a free H₂'s or HF's reads up to about 200i cm⁻¹. "}, "known_errors": ["Where 17 saddles from the same search were set against experiments, mostly for small molecules on silicon and metals, r²SCAN+rVV10's energy from the gas was off by 0.38 eV on average (70% of their mean size), and too low in 16. Against seven measured activation energies of eliminations from silanes, halodisilanes and germanes in the gas, r²SCAN+rVV10 with zero-point terms was off by 0.18 eV on average (8%), and missed our mark on the changes between like reactions (0.28 eV off, or about 100% of their mean size). On those molecules ωB97M-V (7%) and CCSD(T) (5%) met our marks. The highest step of one atom's removal didn't predict the measured activation energies of eight whole etches of Si and SiO₂, and missed our mark. Three of those, all by halogens or their atoms, had a stage for which no path to a stable product was found, and the other five were off by 0.8 eV on average (about 80%). These checks, and any counts of repeated searches, are from calculations in our DFT code, another code. The quickest 26 of 28 steps that were searched afresh in both codes had the same sort of outcome, though in one a search found only a part of the path. Their r²SCAN+rVV10 barriers and other energies differed by a mean 0.018 eV (under 2%), and by at most 0.05 eV but for two reaction energies (0.13 and 0.28 eV), whose searches probably found different products. The other 2 weren't compared.", "In a random 44 steps with a whole barrier, a harder search from another seed moved that by a mean 0.04 eV (3%), and lowered no highest saddle by over 0.05 eV, but in two it found only a barrier 0.3 or 0.5 eV (5 or 48%) higher. Of eight with a partial or stray path, it lowered one by 1.05 eV (75% of those barriers' mean). Of 11 with no barrier, it gave a saddle in one. ", "Energies are electronic ones, extrapolated to no smearing, with no zero-point, thermal or entropy terms and no spin–orbit coupling. They hold for this slab and coverage, and the slab's size wasn't varied for this case.", "A lower adsorbed form may still lie nearby. ", "A surface that earlier steps prepared may not be in its lowest form. "], "doubts": ["This is one patch of 1.2 nm² of one glass, whose sites differ from each other and from other patches'. Its top has tetrahedra that share an edge, which may be unusually reactive.", "Some of these results are doubtful; see the notes after them."], "reacting_bonds": {"mechanism_searched": "The reacting Si atom gains Cl, and the N atom from which it parts gains H.", "site_and_mechanism": "directly", "bonds_to_form": ["Si62–Cl108", "N56–H109"], "bonds_to_break": ["Cl108–H109", "Si62–N56"]}, "outcome": "Two saddles were found on the path.", "values": [{"quantity": "barrier", "definition": "The energy of saddle 1 less that of the adsorbed complex. It's the path's largest rise from a minimum to a later saddle. The path itself starts 0.64 eV above the latter, and no barrier between those two was calculated.", "eV": {"r²SCAN+rVV10": 3.23, "HSE06-D3(BJ)": 3.3, "rev-vdW-DF2": 3.1, "RPBE": 3.22}, "agreement": "The slab's 3 methods with dispersion span 0.20 eV, or 6% of r²SCAN+rVV10's value.", "zero_point_term_to_add_eV": {"r²SCAN+rVV10": -0.17}}, {"quantity": "saddle's energy from the gas", "definition": "The energy of saddle 1 less that of the reactants apart. It's negative where the saddle lies below the gas's level.", "eV": {"r²SCAN+rVV10": 2.13, "HSE06-D3(BJ)": 2.19, "rev-vdW-DF2": 2.07, "RPBE": 2.74}, "agreement": "The slab's 3 methods with dispersion agree on the sign, and span 0.12 eV, or 6% of r²SCAN+rVV10's value. RPBE, without dispersion, has the same sign as r²SCAN+rVV10.", "zero_point_term_to_add_eV": {"r²SCAN+rVV10": -0.02}}, {"quantity": "reverse barrier", "definition": "The energy of saddle 1 less that of the path's end. It's the largest such rise on the way back from the path's end.", "eV": {"r²SCAN+rVV10": 2.19, "HSE06-D3(BJ)": 2.25, "rev-vdW-DF2": 2.16, "RPBE": 2.95}, "agreement": "The slab's 3 methods with dispersion span 0.09 eV, or 4% of r²SCAN+rVV10's value.", "zero_point_term_to_add_eV": {"r²SCAN+rVV10": -0.14}}, {"quantity": "adsorption energy", "definition": "The energy of the adsorbed complex less that of the reactants apart. It's negative where the gas binds, and includes a proton's move to a base. Only places near the reacting sites were searched.", "eV": {"r²SCAN+rVV10": -1.1, "HSE06-D3(BJ)": -1.11, "rev-vdW-DF2": -1.03, "RPBE": -0.48}, "agreement": "The slab's 3 methods with dispersion agree on the sign, and span 0.08 eV, or 7% of r²SCAN+rVV10's value. RPBE, without dispersion, has the same sign as r²SCAN+rVV10.", "zero_point_term_to_add_eV": {"r²SCAN+rVV10": 0.15}}, {"quantity": "reaction energy", "definition": "The energy of the products apart less that of the reactants apart. It's negative where the step releases energy. The surface after was relaxed from this path's end, and may not be in its lowest form.", "eV": {"r²SCAN+rVV10": 0.17, "HSE06-D3(BJ)": 0.19, "rev-vdW-DF2": 0.07, "RPBE": -0.61}, "agreement": "The slab's 3 methods with dispersion agree on the sign, and span 0.12 eV, or 71% of r²SCAN+rVV10's value. RPBE, without dispersion, has the opposite sign to r²SCAN+rVV10.", "zero_point_term_to_add_eV": {"r²SCAN+rVV10": 0.11}}, {"quantity": "reaction energy to the lowest product found", "definition": "The same equation's energy, to the lowest product of a separate search over sites and conformers, which a learned potential proposed and DFT relaxed. No path to that product was calculated. This case's series take this value. Its route or site: directly. In it N56 is bonded to H109, Si60 and Si51; H109 is bonded to N56.", "eV": {"r²SCAN+rVV10": -0.22, "HSE06-D3(BJ)": -0.19, "rev-vdW-DF2": -0.31, "RPBE": -0.92}, "agreement": "The slab's 3 methods with dispersion agree on the sign, and span 0.12 eV, or 55% of r²SCAN+rVV10's value. RPBE, without dispersion, has the same sign as r²SCAN+rVV10."}, {"quantity": "reaction energy before anything leaves", "definition": "The energy of the path's end less that of the reactants apart.", "eV": {"r²SCAN+rVV10": -0.06, "HSE06-D3(BJ)": -0.06, "rev-vdW-DF2": -0.09, "RPBE": -0.21}, "agreement": "The slab's 3 methods with dispersion agree on the sign, and span 0.03 eV. RPBE, without dispersion, has the same sign as r²SCAN+rVV10.", "zero_point_term_to_add_eV": {"r²SCAN+rVV10": 0.12}}, {"quantity": "desorption energy of what leaves", "definition": "The energy of the products apart less that of the path's end. It includes the surface's relaxation afterwards, and no barrier to it was searched for. In r²SCAN+rVV10 its surface after the step lies 0.39 eV above the lowest product found, so a better way to the gas may need up to that much less.", "eV": {"r²SCAN+rVV10": 0.23, "HSE06-D3(BJ)": 0.25, "rev-vdW-DF2": 0.16, "RPBE": -0.4}, "agreement": "The slab's 3 methods with dispersion agree on the sign, and span 0.09 eV, or 39% of r²SCAN+rVV10's value. RPBE, without dispersion, has the opposite sign to r²SCAN+rVV10.", "zero_point_term_to_add_eV": {"r²SCAN+rVV10": -0.01}}], "rate_constants": {"about": "log₁₀ of rates in s⁻¹ over one saddle at one site, by harmonic transition-state theory. Each takes its method's energies, and r²SCAN+rVV10's quantum vibrations of the atoms that the zero-point terms cover, with those under 50 cm⁻¹ raised to that. The spread is that of the methods with dispersion. It isn't the whole error, since tunnelling, other paths, anharmonic motion and the other atoms' entropy are left out. None is given where a barrier is too low for the theory, or from a molecule that the method binds by under 3kT. They haven't been checked against measurements, and aren't rates of growth or etching.", "tables": [{"of": "From the gas over saddle 1. It's for a free site and an ideal gas at 1 Torr, and holds while adsorbed molecules mostly desorb again. None is given where they would mostly fill the site.", "rates": [{"celsius": 250, "log10_per_second": {"r²SCAN+rVV10": -18.1, "HSE06-D3(BJ)": -18.7, "rev-vdW-DF2": -17.6, "RPBE": -24.0}, "spread_in_decades": 1.1}, {"celsius": 600, "log10_per_second": {"r²SCAN+rVV10": -9.9, "HSE06-D3(BJ)": -10.2, "rev-vdW-DF2": -9.5, "RPBE": -13.4}, "spread_in_decades": 0.7}]}, {"of": "From the adsorbed complex over saddle 1. ", "rates": [{"celsius": 25, "log10_per_second": {"r²SCAN+rVV10": -39.5, "HSE06-D3(BJ)": -40.6, "rev-vdW-DF2": -37.2, "RPBE": -39.3}, "spread_in_decades": 3.4}, {"celsius": 250, "log10_per_second": {"r²SCAN+rVV10": -17.0, "HSE06-D3(BJ)": -17.7, "rev-vdW-DF2": -15.8, "RPBE": -17.0}, "spread_in_decades": 1.9}, {"celsius": 600, "log10_per_second": {"r²SCAN+rVV10": -5.0, "HSE06-D3(BJ)": -5.4, "rev-vdW-DF2": -4.2, "RPBE": -4.9}, "spread_in_decades": 1.2}]}, {"of": "Backwards from the path's end over saddle 1. The molecule can desorb instead, so this doesn't rank gases by how readily they react.", "rates": [{"celsius": 25, "log10_per_second": {"r²SCAN+rVV10": -23.6, "HSE06-D3(BJ)": -24.4, "rev-vdW-DF2": -23.0, "RPBE": null}, "spread_in_decades": 1.4}, {"celsius": 250, "log10_per_second": {"r²SCAN+rVV10": -8.7, "HSE06-D3(BJ)": -9.2, "rev-vdW-DF2": -8.4, "RPBE": null}, "spread_in_decades": 0.8}, {"celsius": 600, "log10_per_second": {"r²SCAN+rVV10": null, "HSE06-D3(BJ)": -1.1, "rev-vdW-DF2": null, "RPBE": null}}]}]}, "notes": ["In the adsorbed complex a proton is already shared or has passed to a base, and no other bond has changed. That is the lowest state found before the highest saddle.", "The path was built on another form of the surface, to which the potential relaxed it. In DFT that lies 0.07 eV below the prepared one, whose place it takes as the reference.", "Where two minima follow each other on the path, the saddle between them wasn't located. They can differ in conformation or in bonding.", "Si62–N56 parted between intermediate 1 and intermediate 2, along a rough scan that rose by 0.01 eV at most and stayed below the highest saddle."], "states": {"about": "All of these are r²SCAN+rVV10's, unless a key names another method. An atom's number is its place in the cell, and a bonded neighbour is any atom within about 1.3 times the sum of the covalent radii, which at a saddle can be a mere contact. Energies count from the surface before the step, with any arriving gas far away. An imaginary wavenumber is from DFT's curvature along a direction that the optimiser's model gave, so its size is roughly a lower limit. Stiff vibrations are the harmonic ones above 1300 cm⁻¹, of the atoms around the reacting bonds alone. A slab's gap and edges are those of the whole thin slab at its k-points, surface states and underside included, so they aren't the material's own. Where a molecule has no bound empty level, its LUMO is a state of its box. The dipole is the whole cell's, and is positive where its positive end is on top. Bader's charges are from VASP's smooth valence density, in basins that critic2 found, and in tests lay up to 0.23 e from those of our DFT code (about 6% of Si's, and 10% of H's). ", "in_order": [{"state": "the surface before the step", "is": "a minimum", "lengths_Å": {"Si62–N56": 1.68}, "bonded_neighbours_Å": {"N56": "Si62 1.68, Si60 1.71, Si51 1.74", "Si62": "F104 1.57, F103 1.58, F106 1.59, N56 1.68"}, "bader_charges_e": {"N56": -2.32, "Si62": 3.23}, "gap_eV": {"r²SCAN+rVV10": 4.15, "HSE06-D3(BJ)": 4.88}, "band_edges_from_the_vacuum_eV": {"r²SCAN+rVV10": {"highest_filled": -5.09, "lowest_empty": -0.93}, "HSE06-D3(BJ)": {"highest_filled": -5.74, "lowest_empty": -0.86}}, "dipole_e_Å": 0.11}, {"state": "the arriving gas", "is": "a molecule of HCl", "lengths_Å": {"Cl108–H109": 1.28}, "stiff_vibrations_per_cm": [2979], "bonded_neighbours_Å": {"Cl108": "H109 1.28", "H109": "Cl108 1.28"}, "bader_charges_e": {"Cl108": -0.3, "H109": 0.3}, "homo_lumo_gap_eV": {"r²SCAN+rVV10": 7.79, "HSE06-D3(BJ)": 8.3}}, {"state": "the adsorbed complex", "is": "a minimum off the path, the lowest that was found before the step's heavy atoms react, which may lie at another site", "energy_eV": -1.1, "lengths_Å": {"Cl108–H109": 1.94, "H109–N94": 1.07, "H109–H96": 1.66}, "stiff_vibrations_per_cm": [2465], "bonded_neighbours_Å": {"N94": "H95 1.02, H96 1.03, H109 1.07, Si63 1.85", "H96": "N94 1.03", "Cl108": "none", "H109": "N94 1.07"}, "bader_charges_e": {"N94": -1.56, "H96": 0.52, "Cl108": -0.78, "H109": 0.54, "sum over the atoms from the gas": -0.24}, "gap_eV": {"r²SCAN+rVV10": 4.26, "HSE06-D3(BJ)": 5.04}, "dipole_e_Å": -0.48, "other_bonds_since_the_reactants": "N94–H109 formed"}, {"state": "the path's start", "is": "a minimum", "energy_eV": -0.46, "lengths_Å": {"Si62–Cl108": 4.05, "N56–H109": 3.64, "Cl108–H109": 1.34, "Si62–N56": 1.68}, "stiff_vibrations_per_cm": [2103], "bonded_neighbours_Å": {"N56": "Si62 1.68, Si60 1.70, Si51 1.73", "Si62": "F104 1.57, F103 1.58, F106 1.59, N56 1.68", "Cl108": "H109 1.34", "H109": "Cl108 1.34"}, "bader_charges_e": {"N56": -2.32, "Si62": 3.24, "Cl108": -0.48, "H109": 0.39, "sum over the atoms from the gas": -0.08}, "gap_eV": {"r²SCAN+rVV10": 4.25, "HSE06-D3(BJ)": 5.08}, "dipole_e_Å": -0.29}, {"state": "saddle 1", "is": "a saddle", "energy_eV": 2.13, "lengths_Å": {"Si62–Cl108": 2.43, "N56–H109": 1.4, "Cl108–H109": 1.58, "Si62–N56": 1.78}, "angles_deg": {"H109–Cl108–Si62": 52, "N56–Si62–Cl108": 84, "Cl108–H109–N56": 146, "Si62–N56–H109": 74}, "imaginary_wavenumber_per_cm": 1113, "stiff_vibrations_per_cm": [1343], "bonded_neighbours_Å": {"N56": "Si60 1.76, Si62 1.78, Si51 1.84", "Si62": "F103 1.59, F104 1.59, F106 1.62, N56 1.78, Cl108 2.43", "Cl108": "H109 1.58, Si62 2.43", "H109": "Cl108 1.58"}, "bader_charges_e": {"N56": -2.17, "Si62": 3.22, "Cl108": -0.58, "H109": 0.41}, "gap_eV": {"r²SCAN+rVV10": 4.03, "HSE06-D3(BJ)": 4.87}, "dipole_e_Å": -0.15}, {"state": "intermediate 1", "is": "a minimum", "energy_eV": 0.54, "lengths_Å": {"Si62–Cl108": 2.18, "N56–H109": 1.03, "Cl108–H109": 2.99, "Si62–N56": 2.26}, "other_bonds_since_the_reactants": "Si62–N68 formed"}, {"state": "intermediate 2", "is": "a minimum", "energy_eV": -0.01, "lengths_Å": {"Si62–Cl108": 2.05, "N56–H109": 1.02, "Cl108–H109": 4.95, "Si62–N56": 3.65}, "other_bonds_since_the_reactants": "Si62–N68 formed"}, {"state": "saddle 2", "is": "a saddle", "energy_eV": 0.05, "lengths_Å": {"Si62–Cl108": 2.02, "N56–H109": 1.02, "Cl108–H109": 4.91, "Si62–N56": 3.88}, "angles_deg": {"H109–Cl108–Si62": 23, "N56–Si62–Cl108": 133, "Cl108–H109–N56": 118, "Si62–N56–H109": 39}, "stiff_vibrations_per_cm": [3476], "bonded_neighbours_Å": {"N56": "H109 1.02, Si60 1.68, Si51 1.70", "Si62": "F103 1.58, F104 1.60, F106 1.60, Cl108 2.02", "Cl108": "Si62 2.02", "H109": "N56 1.02"}, "bader_charges_e": {"N56": -1.98, "Si62": 3.18, "Cl108": -0.74, "H109": 0.45}, "gap_eV": {"r²SCAN+rVV10": 3.94, "HSE06-D3(BJ)": 4.68}, "dipole_e_Å": -0.01}, {"state": "the path's end", "is": "a minimum", "energy_eV": -0.06, "lengths_Å": {"Si62–Cl108": 2.0, "N56–H109": 1.02, "Cl108–H109": 4.99, "Si62–N56": 4.4}, "stiff_vibrations_per_cm": [3482], "bonded_neighbours_Å": {"N56": "H109 1.02, Si60 1.68, Si51 1.70", "Si62": "F104 1.57, F103 1.57, F106 1.57, Cl108 2.00", "Cl108": "Si62 2.00", "H109": "N56 1.02"}, "bader_charges_e": {"N56": -1.97, "Si62": 3.21, "Cl108": -0.74, "H109": 0.44}, "gap_eV": {"r²SCAN+rVV10": 3.53, "HSE06-D3(BJ)": 4.14}, "dipole_e_Å": 0.43}, {"state": "the surface after the step", "is": "a minimum", "lengths_Å": {"N56–H109": 1.02}, "stiff_vibrations_per_cm": [3449], "bonded_neighbours_Å": {"N56": "H109 1.02, Si60 1.69, Si51 1.72", "H109": "N56 1.02"}, "bader_charges_e": {"N56": -1.96, "H109": 0.43}, "gap_eV": {"r²SCAN+rVV10": 3.8, "HSE06-D3(BJ)": 4.36}, "band_edges_from_the_vacuum_eV": {"r²SCAN+rVV10": {"highest_filled": -4.53, "lowest_empty": -0.73}, "HSE06-D3(BJ)": {"highest_filled": -5.18, "lowest_empty": -0.82}}, "dipole_e_Å": 0.47}, {"state": "the leaving gas", "is": "a molecule of SiClF₃", "lengths_Å": {"Si62–Cl108": 2.0}, "bonded_neighbours_Å": {"Si62": "F104 1.57, F106 1.57, F103 1.57, Cl108 2.00", "Cl108": "Si62 2.00"}, "bader_charges_e": {"Si62": 3.22, "Cl108": -0.74}, "homo_lumo_gap_eV": {"r²SCAN+rVV10": 8.68, "HSE06-D3(BJ)": 9.21}}]}, "structures": {"about": "Positions in Å of the reacting groups and the atoms that hold them, with the vacuum along +z. The minima and saddles are r²SCAN+rVV10's. The slab is periodic in its plane, so two bonded atoms may be printed a cell apart.", "the path's start": "Si51 3.56 2.41 11.67; N56 4.42 1.20 12.56; Si60 3.56 -0.26 12.34; Si62 4.87 1.56 14.14; F103 3.76 2.23 15.03; F104 5.38 0.32 14.96; F106 6.04 2.65 14.13; Cl108 2.54 -0.88 16.36; H109 2.41 -0.48 15.09", "saddle 1": "Si51 3.51 2.43 11.75; N56 4.31 1.26 12.91; Si60 3.56 -0.25 12.39; Si62 5.22 2.01 14.23; F103 4.45 3.28 14.81; F104 6.30 1.33 15.18; F106 6.32 2.90 13.44; Cl108 3.69 0.77 15.66; H109 3.60 0.98 14.09", "saddle 2": "Si51 3.59 2.43 11.65; N56 4.50 1.19 12.38; Si60 3.62 -0.24 12.31; Si62 6.83 0.39 15.37; F103 5.72 -0.67 15.00; F104 6.49 0.59 16.92; F106 6.46 1.86 14.88; Cl108 8.73 -0.27 15.51; H109 4.70 1.49 13.33", "the path's end": "Si51 3.59 2.43 11.65; N56 4.50 1.20 12.38; Si60 3.62 -0.24 12.32; Si62 6.59 0.28 16.15; F103 5.52 -0.71 15.56; F104 6.21 0.52 17.65; F106 6.45 1.66 15.42; Cl108 8.43 -0.47 16.02; H109 4.71 1.48 13.34"}, "notes_on_the_results": {"doubts": ["The path's start lies 0.64 eV above the adsorbed complex. No path up to it was converged, so a higher saddle may lie there."]}, "run_times": ["r²SCAN+rVV10 relaxation in VASP, with the learned potential PET-MAD choosing the steps (103 atoms): 428 s on 16 vCPUs (AMD EPYC).", "r²SCAN+rVV10 single point in VASP, after a rough start in RPBE, 28 runs (103 to 109 atoms): 136 to 258 s each on 32 vCPUs (AMD EPYC, Intel Xeon).", "search for the lowest product with the learned potential PET-MAD and D3(BJ), 3 runs (105 to 109 atoms): 391 to 783 s each on 16 vCPUs (AMD EPYC).", "r²SCAN+rVV10 relaxation in VASP, with the learned potential PET-MAD choosing the steps, 24 runs (103 to 109 atoms): 196 to 924 s each on 32 vCPUs (AMD EPYC, Intel Xeon).", "r²SCAN+rVV10 relaxation of a molecule in VASP, with the learned potential PET-MAD choosing the steps, 4 runs (2 to 5 atoms): 57 to 207 s each on 8 vCPUs (AMD EPYC, Intel Xeon).", "r²SCAN+rVV10 single point of a molecule in VASP, after a rough start in RPBE, 4 runs (2 to 5 atoms): 91 to 144 s each on 8 vCPUs (AMD EPYC).", "relaxations with the learned potential PET-MAD and D3(BJ) (107 atoms): 754 s on 8 vCPUs (AMD EPYC).", "search for the step's paths with the learned potential PET-MAD and D3(BJ) (109 atoms): 6,865 s on 16 vCPUs (AMD EPYC).", "starts for a second search with the learned potential PET-MAD and D3(BJ) (109 atoms): 281 s on 8 vCPUs (AMD EPYC).", "searches for saddles and their ends with a learned potential, and not DFT (109 atoms): 97 s on one shared H100.", "r²SCAN+rVV10 search for saddles and their ends in VASP, with the learned potential PET-MAD choosing the steps, 2 runs (109 atoms): 1,870 to 3,307 s each on 32 vCPUs (AMD EPYC, Intel Xeon).", "first guesses at the step's saddles with the learned potential PET-MAD and D3(BJ) (109 atoms): 458 s on 16 vCPUs (AMD EPYC).", "relaxations with a learned potential, and not DFT (104 atoms): 25 s on one shared H100.", "checks of the proposed structures with the learned potential PET-MAD and D3(BJ) (109 atoms): 109 s on 8 vCPUs (AMD EPYC).", "rev-vdW-DF2 single point in VASP, after a rough start in RPBE, 8 runs (104 to 109 atoms): 107 to 143 s each on 16 vCPUs (AMD EPYC).", "RPBE single point in VASP, after a rough start in RPBE, 8 runs (104 to 109 atoms): 97 to 140 s each on 16 vCPUs (AMD EPYC, Intel Xeon).", "HSE06-D3(BJ) single point in VASP, after a rough start in RPBE, 8 runs (104 to 109 atoms): 163 to 341 s each on 32 vCPUs (AMD EPYC).", "rev-vdW-DF2 single point of a molecule in VASP, after a rough start in RPBE, 2 runs (2 to 5 atoms): 48 to 52 s each on 8 vCPUs (AMD EPYC).", "RPBE single point of a molecule in VASP, after a rough start in RPBE, 2 runs (2 to 5 atoms): 26 to 28 s each on 8 vCPUs (AMD EPYC, Intel Xeon).", "HSE06-D3(BJ) single point of a molecule in VASP, after a rough start in RPBE, 2 runs (2 to 5 atoms): 27 to 37 s each on 8 vCPUs (AMD EPYC, Intel Xeon).", "r²SCAN+rVV10 force constants by finite differences in VASP, 7 runs (104 to 109 atoms): 1,092 to 3,102 s each on 32 vCPUs (AMD EPYC, Intel Xeon).", "r²SCAN+rVV10 force constants by finite differences in VASP, 2 runs (2 to 5 atoms): 359 to 765 s each on 8 vCPUs (AMD EPYC, Intel Xeon).", "search for adsorbed complexes with the learned potential PET-MAD and D3(BJ) (109 atoms): 1,049 s on 16 vCPUs (AMD EPYC)."]}